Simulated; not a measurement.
{"material": "amorphous Fe₅₇Co₂₁B₁₇C₅", "nominal_atomic_percent": {"B": 17.0, "C": 5.0, "Co": 21.0, "Fe": 57.0}, "how_its_cells_were_made": "The learned potential PET-OMat-S 1.0 cooled 4 melts of about 100 atoms (starting temperature 2500 to 2600 K) at 69 to 73 K/ps, with its pressure corrected to DFT's, to 45% of their starting temperature, and then to 300 K in a few ps. VASP, in r²SCAN at one k-point, with collinear spin from a ferromagnetic start, then relaxed each glass's atoms and volume at 0 K. So fast a quench leaves more disorder than a real glass has, and the composition may really crystallise or unmix.", "cell": "Number 4 of 4. One cell's values scatter about the glass's.", "atoms_in_the_cell": {"B": 17, "C": 5, "Co": 21, "Fe": 57}, "structure": {"method": "A learned potential's quench, relaxed in r²SCAN by VASP.", "cubic_cell_side_angstrom": 10.057, "positions_angstrom": {"B": [[4.94, 8.12, 2.87], [1.31, 4.77, 9.74], [2.18, 1.45, 8.46], [0.14, 9.07, 4.32], [9.73, 5.72, 4.03], [4.0, 7.88, 9.07], [1.8, 3.58, 4.72], [5.24, 0.77, 0.15], [3.35, 5.51, 2.1], [0.47, 8.41, 8.36], [5.17, 0.91, 8.39], [6.77, 5.6, 1.73], [9.74, 5.69, 9.96], [6.89, 6.49, 4.89], [9.2, 3.6, 6.53], [4.51, 10.0, 5.39], [9.43, 4.4, 2.86]], "C": [[2.07, 7.17, 5.92], [7.25, 7.85, 8.43], [4.72, 4.76, 6.94], [8.35, 8.13, 1.79], [3.04, 1.59, 2.83]], "Co": [[0.06, 4.01, 1.1], [2.61, 1.66, 4.68], [6.19, 3.2, 3.17], [8.99, 1.53, 7.12], [7.5, 5.03, 9.6], [9.87, 3.74, 4.69], [9.74, 7.76, 0.02], [3.34, 3.65, 6.02], [6.64, 0.83, 3.93], [9.94, 1.16, 1.63], [8.76, 5.59, 5.91], [8.96, 6.13, 1.82], [7.32, 7.76, 6.53], [1.14, 7.24, 4.21], [3.07, 5.68, 4.74], [0.13, 7.84, 6.39], [7.15, 1.03, 8.87], [7.77, 3.86, 1.53], [3.31, 5.99, 9.91], [8.81, 2.32, 9.97], [5.66, 6.82, 8.48]], "Fe": [[8.56, 9.71, 5.64], [0.88, 0.23, 7.34], [7.67, 3.24, 8.04], [1.23, 6.43, 8.53], [3.69, 8.04, 4.92], [6.41, 0.57, 6.58], [4.73, 1.83, 1.92], [3.47, 9.95, 8.97], [5.37, 2.81, 7.28], [9.81, 4.29, 8.34], [5.06, 6.02, 3.42], [5.13, 6.93, 1.0], [1.09, 5.23, 6.21], [5.05, 4.43, 1.33], [0.17, 1.21, 4.69], [1.07, 2.59, 9.64], [2.92, 7.51, 2.55], [7.53, 2.66, 5.46], [2.58, 1.05, 0.92], [3.89, 2.34, 9.42], [6.18, 2.83, 10.0], [2.36, 8.37, 7.45], [2.67, 3.84, 0.99], [7.16, 1.44, 1.54], [5.96, 9.1, 9.27], [4.15, 10.0, 3.38], [6.34, 9.35, 1.84], [0.66, 0.11, 9.67], [5.22, 6.6, 5.98], [6.96, 7.29, 2.82], [1.31, 2.58, 2.78], [8.83, 6.64, 8.15], [1.16, 2.65, 6.67], [6.15, 8.66, 4.63], [4.08, 9.13, 1.09], [4.77, 8.78, 7.09], [2.1, 8.21, 0.05], [1.44, 5.01, 3.17], [7.66, 5.0, 3.75], [8.58, 9.28, 8.16], [5.51, 4.38, 5.12], [8.53, 9.75, 3.11], [7.41, 7.34, 0.24], [3.64, 3.66, 3.41], [3.54, 1.09, 6.89], [0.25, 8.32, 2.22], [1.35, 6.26, 1.2], [1.93, 9.56, 5.31], [8.65, 2.4, 3.19], [8.46, 9.72, 0.54], [1.74, 9.96, 2.89], [2.55, 4.05, 8.23], [4.96, 4.62, 8.92], [8.72, 7.51, 4.38], [3.39, 6.26, 7.32], [4.95, 2.0, 4.92], [6.81, 5.14, 7.05]]}}, "density": {"method": "The volume that VASP's r²SCAN gave after the learned potential's quench.", "known_error": "Against 31 measured amorphous metals it was 3% high on average, and its root-mean-square error in a change was 9%.", "g_per_cm3": 7.61}}